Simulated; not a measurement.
{"formula": "ErVO4", "space_group": "I4_1/amd", "property": "electric field gradients and quadrupole couplings", "method": {"name": "r²SCAN", "program": "our DFT code", "known_error": "In our tests on 74 crystals, 83 quadrupole couplings of various elements lay typically 10% from the measured ones, and within 25% four times in five, though small ones can be far off."}, "notes": ["The gradients are for atoms at rest. Vzz is the tensor's principal value of largest size. A coupling is the size of eQVzz/h, for the isotope's tabulated quadrupole moment Q (Stone, IAEA, INDC(NDS)-0833, 2021).", "Any hyperfine field from the 4f moments of Er is left out.", "The remaining notes are on the crystal's structure and ground state.", "Er is calculated as trivalent, with its 4f electrons held in the core, so their moment and levels are left out. Its PAW file is pslibrary's, regenerated with an added f projector that was set by agreement with VASP.", "The gap in r²SCAN is usually too narrow, but the 4f levels that are left out, above all Pr's and Tb's, can really lie inside a wide gap, and make the real one narrower still."], "structure": {"origin_choice": 2, "cell": {"a": 7.06, "c": 6.233}, "sites": [["Er", "4a", 0, 0.75, 0.125], ["V", "4b", 0, 0.25, 0.375], ["O", "16h", 0, 0.0646, 0.1996]], "relaxed_in": "r²SCAN", "starting_structure": "a measured one from the Crystallography Open Database"}, "values": {"sites": {"Er": {"Vzz_1e21_V_per_m2": null}, "V": {"Vzz_1e21_V_per_m2": -4.07, "asymmetry": 0.0, "Vzz_axis": "along c", "isotope": "51V", "quadrupole_coupling_size_MHz": 5.11, "highest_NQR_line_MHz": 1.1}, "O": {"Vzz_1e21_V_per_m2": 1.94, "asymmetry": 0.76, "isotope": "17O", "quadrupole_coupling_size_MHz": 1.2, "highest_NQR_line_MHz": 0.33}}}, "ground_state": {"method": "r²SCAN", "program": "our DFT code", "energy_above_hull_meV_per_atom": 0, "magnetic_order_without_4f_moments": "none"}, "notes_on_the_results": {"notes": ["In 10²¹ V/m², Vzz comes out as +10.5 (asymmetry 0.00) at Er. That isn't given as a value, since the 4f electrons are frozen as a round shell, which leaves out their own gradient.", "By Löwdin's projections, V's d orbitals hold 3.27 electrons, and dxy + dx²−y² − (dxz + dyz)/2 − dz² is −0.01, with z along the axis of Vzz. These counts move charge from anions to cations, so they compare only between sites with like neighbours, and to about 0.03 electron. A positive imbalance makes Vzz more positive, but uneven p orbitals, which aren't counted, often outweigh it."]}, "run_times": {"this_property": ["Our DFT code, r²SCAN single point with electric field gradients (12 atoms, 256 k-points): 8 s on 4 vCPUs (AMD EPYC).", "Our DFT code, r²SCAN single point (12 atoms, 256 k-points): 16 s on 4 vCPUs (AMD EPYC).", "Together these used 96 vCPU-seconds."]}}